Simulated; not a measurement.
{"material": "amorphous SiO₂/largely crystalline HfO₂ with an oxide layer of 75% Zr and 25% Pb", "family": "dipole layers between amorphous silica and largely crystalline hafnia", "design": {"dopant": "Zr", "codopant": "Pb", "share": 25}, "added_cations_1e14_per_cm2": {"Pb": 1.81, "Zr": 5.44}, "method": "Learned potentials made this structure. NEP89 quenched the two films, and PET-MAD relaxed them, and then, with every mass set to 25 u, melted the middle of the stack at 5000 K, held it at 3200 K for 4.5 ps, cooled it to 1400 K in 9 ps and then to 100 K, and relaxed it. r²SCAN at 500 eV (PAW, Γ point, dipole correction) then relaxed it for up to 12 steps, towards 0.12 eV/Å. Atoms tagged 0 stayed where the potentials put them, and those tagged 2 moved as one body. The undoped stacks' and crystalline oxides' values were calculated beforehand in the DFT code, with the same PAW files. A threshold shift is the vacuum step of a blank, which is the same stack with a layer of HfO₂, less this stack's.", "check_against_measurements": "This method missed its check: for six elements, differences between mean shifts were 0.32 V off, where 0.25 was allowed and predicting no change gives 0.44. That supports a large change's direction, and not its size. The other quantities are unchecked. No measured shift was compared for Pb. No measured shift was compared for Zr.", "limits": "There is no silicon channel, gate metal or fixed charge, and the layer was put at the interface by hand. The potentials have no explicit long-range electrostatics. PET-MAD's energies favour large dipoles more than r²SCAN's do, so it probably exaggerates differences between layers. The slab's free faces can set its gap. The melt's height is fixed by an assumed volume for each oxide, which the added thickness mostly repeats.", "note": "This is one small glass. Its step scatters from glass to glass by 0.6 to 1.2 V, depending on the layer, so only the mean of many is a prediction. A state's shares are as the DFT code divides it among the atoms, and another division would give other shares.", "zero_of_the_shifts": "The blank only adds HfO₂ to HfO₂, which should shift nothing, yet its vacuum step lies 0.26 ± 0.05 V from that of the stack with no layer, for an unknown cause. So the zero of these shifts is unsure by about that much, and those from the blank were mostly more negative than the measured ones. This layer's mean shift is negative from the blank and positive from the stack with no layer, so the calculation doesn't show which way it moves a threshold.", "threshold_shift_of_all_cells_V": {"mean": -0.246, "standard_error": 0.059, "cells": 128, "mean_from_the_stack_with_no_layer": 0.019}, "r2SCAN": {"vacuum_step_hafnia_less_silica_eV": -0.108, "slab_gap_eV": 3.955, "highest_filled_state_shares": {"O": 0.95, "Si": 0.0, "Hf": 0.05, "Zr": 0.0, "Pb": 0.0}, "lowest_empty_state_shares": {"O": 0.63, "Si": 0.29, "Hf": 0.01, "Zr": 0.04, "Pb": 0.04}, "threshold_shift_V": -0.64, "largest_force_left_eV_per_angstrom": 0.105, "dopants": {"Pb": {"effective_coordination_number": 3.45, "oxygen_bond_angstrom": 2.332, "share_of_its_oxygens_on_Si": 0.14, "share_of_its_oxygens_on_Hf": 0.71}, "Zr": {"effective_coordination_number": 5.33, "oxygen_bond_angstrom": 2.074, "share_of_its_oxygens_on_Si": 0.46, "share_of_its_oxygens_on_Hf": 0.5}}, "Si_O_Si_bridges": 41, "oxygens_on_one_Si": 13, "O_O_bonds": 0}, "structure_from_the_learned_potentials": {"cell_angstrom": [10.5, 10.5, 29.0], "elements": "O Si Si O Si Si O O O O O O O O Si Si O Si O O Si O Si O O O O O O O O O Si Si Si Si O Si O O O O O O O O O Si Si Si O O Si O Si Si Si O O Si O Si O O O O O O O O Si O O O O Hf O Hf Hf O O Hf O O Hf O O O O O O O O O Hf O O O O Hf Hf O Hf Hf Hf O O Hf O Hf O O Hf Hf Hf O Hf O Hf Hf O Hf O O O O O O O O O O O O Hf O O Hf O O Hf Hf O O Zr Pb Zr O O O O O Zr O O O O O O O Zr Zr O O Zr Pb", "tags": "0011110101001001111010101000011110000011100111111000010001011110000010012121122121112112222211121212122112222122222112121111111221211112222112121111111111111111111111", "positions_angstrom": [[3.792, 8.636, 7.637], [7.759, 6.128, 5.904], [8.56, 0.992, 8.643], [4.602, 1.949, 13.399], [10.254, 8.879, 8.748], [5.173, 6.563, 10.743], [2.529, 9.743, 5.708], [4.24, 5.463, 9.894], [0.84, 8.974, 7.511], [9.653, 7.387, 8.92], [9.82, 1.981, 8.039], [0.315, 0.647, 6.019], [1.201, 10.05, 12.564], [5.934, 2.507, 5.613], [5.158, 8.145, 8.378], [5.625, 1.198, 12.374], [9.688, 2.093, 12.878], [3.144, 1.127, 9.1], [8.229, 3.422, 14.571], [5.305, 6.587, 7.996], [8.228, 2.718, 13.076], [7.894, 6.068, 7.515], [9.44, 3.673, 15.67], [7.062, 10.428, 5.567], [6.565, 3.441, 9.56], [6.581, 5.103, 5.455], [7.075, 1.338, 7.765], [5.059, 8.904, 5.33], [7.426, 7.683, 5.495], [5.194, 8.045, 9.997], [2.264, 7.981, 11.374], [5.278, 1.693, 10.858], [7.424, 4.453, 10.515], [0.003, 4.905, 6.042], [1.467, 10.311, 6.792], [2.9, 5.617, 5.837], [6.392, 8.9, 7.635], [5.436, 4.038, 5.921], [2.769, 2.639, 9.743], [6.617, 5.838, 10.814], [5.358, 10.112, 12.384], [0.161, 3.307, 5.889], [8.515, 2.015, 5.716], [0.915, 6.604, 13.78], [8.034, 8.447, 16.708], [0.429, 9.402, 10.11], [1.963, 2.181, 12.243], [4.098, 1.435, 14.877], [6.085, 1.85, 9.415], [7.073, 1.446, 6.147], [10.377, 5.223, 7.641], [4.625, 1.343, 8.345], [3.629, 8.592, 6.001], [8.772, 4.932, 9.736], [6.535, 8.962, 5.996], [9.963, 1.967, 6.419], [4.356, 5.309, 8.26], [2.283, 4.73, 11.513], [9.2, 5.596, 5.321], [2.394, 3.214, 11.18], [2.808, 0.002, 10.269], [1.742, 9.476, 11.076], [9.06, 9.977, 8.429], [1.372, 5.433, 5.369], [4.016, 4.548, 5.25], [2.956, 5.472, 7.462], [5.168, 4.098, 7.536], [2.117, 0.875, 7.866], [7.101, 1.564, 12.928], [3.246, 7.139, 5.429], [9.157, 5.873, 8.494], [4.575, 2.426, 16.044], [4.274, 7.322, 23.75], [9.729, 1.772, 18.237], [0.776, 10.137, 23.706], [5.897, 10.24, 19.617], [3.383, 6.668, 16.804], [0.776, 3.517, 22.216], [4.276, 8.768, 22.228], [0.784, 3.977, 20.014], [6.028, 4.932, 21.734], [2.543, 4.929, 19.413], [9.485, 6.745, 18.956], [7.626, 1.182, 9.955], [4.275, 3.516, 22.218], [9.308, 8.42, 13.854], [6.02, 3.303, 18.138], [6.028, 10.182, 21.744], [0.775, 4.882, 23.691], [7.773, 10.136, 23.705], [7.778, 4.883, 23.691], [2.526, 4.93, 21.735], [6.794, 6.006, 18.331], [0.856, 5.389, 17.824], [2.454, 10.456, 19.667], [7.773, 2.078, 23.746], [0.437, 10.402, 15.206], [7.773, 7.323, 23.749], [4.188, 3.593, 20.03], [6.025, 6.178, 23.321], [7.731, 7.668, 18.473], [4.274, 2.076, 23.749], [0.776, 8.77, 22.231], [0.59, 0.945, 16.954], [6.484, 9.837, 16.309], [2.526, 2.402, 21.933], [9.526, 7.656, 21.939], [7.776, 8.769, 22.23], [9.524, 10.182, 21.749], [5.986, 4.696, 19.6], [6.025, 7.655, 21.938], [2.525, 10.183, 21.746], [9.525, 6.177, 23.321], [9.524, 0.935, 23.33], [2.525, 6.178, 23.321], [0.894, 1.096, 20.124], [9.695, 4.678, 19.041], [0.776, 2.078, 23.745], [9.733, 0.206, 19.725], [6.025, 0.931, 23.328], [8.787, 3.86, 17.184], [0.731, 7.87, 18.334], [2.921, 8.202, 14.012], [5.776, 0.73, 17.776], [4.229, 0.981, 19.74], [2.497, 1.389, 14.868], [7.683, 0.919, 19.559], [9.524, 2.403, 21.935], [4.28, 10.134, 23.702], [7.942, 3.923, 19.931], [4.276, 4.882, 23.691], [2.164, 6.906, 19.363], [0.665, 9.011, 20.116], [2.472, 9.091, 18.115], [3.929, 7.664, 18.449], [9.526, 4.93, 21.733], [6.024, 2.403, 21.934], [7.774, 3.518, 22.216], [2.526, 7.656, 21.938], [7.656, 8.908, 20.044], [4.178, 2.304, 18.114], [2.525, 0.933, 23.328], [7.81, 0.799, 16.276], [0.776, 7.323, 23.75], [0.831, 1.32, 13.699], [8.154, 6.948, 14.846], [7.651, 2.026, 17.842], [3.001, 5.238, 14.482], [4.685, 6.882, 12.277], [7.857, 3.843, 11.945], [2.357, 1.262, 17.869], [4.45, 6.047, 19.513], [0.664, 8.605, 14.268], [0.015, 2.425, 15.599], [6.166, 8.275, 14.893], [4.804, 10.436, 15.106], [0.761, 7.706, 16.225], [10.295, 9.797, 17.947], [4.254, 8.973, 20.124], [3.234, 4.063, 17.683], [1.532, 5.854, 15.85], [4.763, 8.714, 13.613], [10.247, 4.998, 15.334], [5.793, 8.725, 18.04], [2.555, 6.399, 12.755], [4.728, 4.924, 15.954]]}, "structure_after_r2SCAN": {"cell_angstrom": [10.5, 10.5, 29.0], "elements": "O Si Si O Si Si O O O O O O O O Si Si O Si O O Si O Si O O O O O O O O O Si Si Si Si O Si O O O O O O O O O Si Si Si O O Si O Si Si Si O O Si O Si O O O O O O O O Si O O O O Hf O Hf Hf O O Hf O O Hf O O O O O O O O O Hf O O O O Hf Hf O Hf Hf Hf O O Hf O Hf O O Hf Hf Hf O Hf O Hf Hf O Hf O O O O O O O O O O O O Hf O O Hf O O Hf Hf O O Zr Pb Zr O O O O O Zr O O O O O O O Zr Zr O O Zr Pb", "tags": "0011110101001001111010101000011110000011100111111000010001011110000010012121122121112112222211121212122112222122222112121111111221211112222112121111111111111111111111", "positions_angstrom": [[3.792, 8.636, 7.637], [7.759, 6.128, 5.904], [8.567, 0.984, 8.645], [4.324, 1.763, 13.147], [10.229, 8.882, 8.715], [5.181, 6.523, 10.7], [2.529, 9.743, 5.708], [4.233, 5.424, 9.883], [0.84, 8.974, 7.511], [9.64, 7.39, 8.909], [9.82, 1.981, 8.039], [0.315, 0.647, 6.019], [1.216, 9.992, 12.422], [5.934, 2.507, 5.613], [5.158, 8.145, 8.378], [5.456, 1.072, 12.214], [9.468, 1.883, 12.671], [3.157, 1.134, 9.076], [8.076, 3.258, 14.428], [5.305, 6.587, 7.996], [8.05, 2.561, 12.946], [7.894, 6.068, 7.515], [9.338, 3.555, 15.439], [7.062, 10.428, 5.567], [6.575, 3.437, 9.458], [6.581, 5.103, 5.455], [7.075, 1.338, 7.765], [5.059, 8.904, 5.33], [7.426, 7.683, 5.495], [5.209, 8.019, 9.988], [2.307, 7.964, 11.147], [5.242, 1.686, 10.736], [7.409, 4.421, 10.449], [0.003, 4.905, 6.042], [1.467, 10.311, 6.792], [2.9, 5.617, 5.837], [6.392, 8.9, 7.635], [5.436, 4.038, 5.921], [2.725, 2.641, 9.642], [6.632, 5.824, 10.744], [5.225, 9.989, 12.128], [0.161, 3.307, 5.889], [8.515, 2.015, 5.716], [0.786, 6.478, 13.447], [7.956, 8.26, 16.305], [0.4, 9.456, 10.047], [1.682, 2.282, 12.072], [3.9, 1.26, 14.643], [6.087, 1.85, 9.347], [7.073, 1.446, 6.147], [10.377, 5.223, 7.641], [4.625, 1.343, 8.345], [3.629, 8.592, 6.001], [8.788, 4.907, 9.722], [6.535, 8.962, 5.996], [9.963, 1.967, 6.419], [4.356, 5.309, 8.26], [1.941, 4.79, 11.12], [9.2, 5.596, 5.321], [2.129, 3.259, 10.971], [2.828, 0.006, 10.222], [1.756, 9.456, 10.952], [9.033, 9.97, 8.367], [1.372, 5.433, 5.369], [4.016, 4.548, 5.25], [2.956, 5.472, 7.462], [5.168, 4.098, 7.536], [2.117, 0.875, 7.866], [6.883, 1.454, 12.863], [3.246, 7.139, 5.429], [9.157, 5.873, 8.494], [4.477, 2.253, 15.746], [4.185, 7.055, 23.366], [9.625, 1.554, 17.913], [0.688, 9.869, 23.321], [5.811, 10.01, 19.255], [3.261, 6.456, 16.424], [0.687, 3.25, 21.831], [4.188, 8.501, 21.844], [0.702, 3.75, 19.637], [5.939, 4.664, 21.349], [2.45, 4.722, 19.033], [9.395, 6.561, 18.605], [7.635, 1.19, 9.943], [4.186, 3.249, 21.833], [9.229, 8.267, 13.471], [5.925, 3.126, 17.756], [5.939, 9.914, 21.359], [0.686, 4.615, 23.306], [7.685, 9.869, 23.32], [7.689, 4.616, 23.306], [2.437, 4.663, 21.35], [6.738, 5.796, 17.982], [0.77, 5.212, 17.482], [2.37, 10.224, 19.306], [7.684, 1.811, 23.362], [0.2, 10.276, 14.914], [7.684, 7.056, 23.364], [4.101, 3.36, 19.642], [5.936, 5.911, 22.936], [7.65, 7.464, 18.064], [4.185, 1.809, 23.364], [0.687, 8.503, 21.846], [0.502, 0.777, 16.66], [6.42, 9.681, 15.962], [2.438, 2.134, 21.548], [9.437, 7.388, 21.554], [7.687, 8.502, 21.845], [9.436, 9.915, 21.364], [5.898, 4.489, 19.229], [5.936, 7.388, 21.553], [2.436, 9.916, 21.361], [9.436, 5.91, 22.936], [9.435, 0.668, 22.945], [2.436, 5.911, 22.936], [0.799, 0.846, 19.766], [9.589, 4.505, 18.779], [0.687, 1.811, 23.36], [9.631, -0.026, 19.369], [5.936, 0.664, 22.943], [8.727, 3.703, 16.955], [0.643, 7.656, 17.999], [2.755, 8.044, 13.819], [5.69, 0.546, 17.441], [4.152, 0.744, 19.419], [2.302, 1.218, 14.717], [7.582, 0.697, 19.224], [9.436, 2.136, 21.55], [4.191, 9.867, 23.318], [7.836, 3.662, 19.574], [4.188, 4.615, 23.306], [2.1, 6.703, 19.003], [0.579, 8.772, 19.75], [2.395, 8.868, 17.739], [3.847, 7.458, 18.064], [9.437, 4.663, 21.348], [5.935, 2.136, 21.55], [7.685, 3.25, 21.831], [2.437, 7.389, 21.554], [7.573, 8.667, 19.652], [4.087, 2.093, 17.818], [2.436, 0.666, 22.944], [7.732, 0.643, 15.955], [0.687, 7.055, 23.365], [0.657, 1.228, 13.493], [8.024, 6.794, 14.402], [7.555, 1.849, 17.546], [2.845, 5.031, 14.115], [4.621, 6.761, 12.198], [7.736, 3.743, 11.863], [2.29, 1.044, 17.561], [4.359, 5.808, 19.083], [0.55, 8.479, 14.023], [-0.068, 2.331, 15.338], [6.078, 8.169, 14.527], [4.626, 10.274, 14.85], [0.634, 7.526, 15.902], [10.232, 9.597, 17.597], [4.176, 8.722, 19.738], [3.112, 3.84, 17.309], [1.415, 5.677, 15.523], [4.58, 8.627, 13.39], [10.077, 4.894, 15.017], [5.722, 8.523, 17.648], [2.437, 6.289, 12.494], [4.613, 4.698, 15.6]]}, "run_times": ["melt and quench of 2 cells with the learned potential PET-MAD, 64 runs (166 atoms): 2,293 to 5,320 s each on 4 vCPUs (AMD EPYC, Intel Xeon).", "r²SCAN relaxation, 128 runs (166 atoms): 128 to 1,080 s each on 16 vCPUs (AMD EPYC, Intel Xeon).", "HSE06 single point, 4 runs (166 atoms): 468 to 737 s each on 16 vCPUs (AMD EPYC, Intel Xeon)."]}